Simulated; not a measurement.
{"formula": "Pt5AlP", "space_group": "P4/mmm", "property": "plasma frequency and Fermi velocity", "method": {"name": "r²SCAN", "program": "The DFT code and BoltzTraP2 26.3.1", "known_error": "In our tests on 28 metals, its plasma frequencies missed the measured ones by 13% in the median and were mostly too high, most of all in the magnets Fe and FeSn, at 1.7 and 2.6 times the measured."}, "notes": ["BoltzTraP2 interpolated the bands from 192 irreducible k-points. The sums over the Fermi surface are at 300 K, without spin–orbit coupling. The plasma frequency is Drude's, unscreened. All electrons are taken to have one mean free path λ, which isn't calculated. Correlations that make electrons heavier are left out."], "values": {"plasma_frequency_eV": 3.05, "rms_fermi_velocity_1e5_m_per_s": 6.59, "resistivity_times_mean_free_path_1e-16_ohm_m2": 39.8, "lowest_plasma_frequency_eV": 2.83, "highest_plasma_frequency_eV": 3.43, "resistivity_times_mean_free_path_along_best_axis_1e-16_ohm_m2": 30.5, "resistivity_times_mean_free_path_along_worst_axis_1e-16_ohm_m2": 47.0}, "structure": {"cell": {"a": 3.915, "c": 6.829}, "sites": [["Pt", "1a", 0, 0, 0], ["Pt", "4i", 0, 0.5, 0.2873], ["Al", "1c", 0.5, 0.5, 0], ["P", "1b", 0, 0, 0.5]], "relaxed_in": "r²SCAN", "starting_structure": "a calculated one from the Materials Project"}, "ground_state": {"method": "r²SCAN", "program": "dft", "energy_above_hull_meV_per_atom": 0, "magnetic_order": "none"}, "notes_on_the_results": {"notes": ["The plasma frequency is 2.83 eV in the ab plane and 3.43 along c, with a root mean square of 3.05.", "The resistivity times λ is 47.0 × 10⁻¹⁶ Ω m² in the ab plane and 30.5 along c, with a harmonic mean of 39.8."]}, "run_times": {"this_property": ["r²SCAN single point with band energies, 2 runs (7 atoms, 392 k-points): 11 s (bands at 84 k-points) and 18 s (bands at 192 k-points) on 4 vCPUs (AMD EPYC).", "r²SCAN single point with band energies (7 atoms, 392 k-points, bands at 320 k-points): 11 s on 16 vCPUs (Intel Xeon).", "BoltzTraP2, band interpolation and Boltzmann transport, 2 runs (7 atoms, 6 bands): 7 s (84 irreducible k-points) and 7 s (192 irreducible k-points) on 4 vCPUs (AMD EPYC).", "Together these used 5.8 vCPU-minutes."]}}